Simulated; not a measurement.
{"formula": "BaSn2O3", "space_group": "C2/m", "property": "orbital make-up of the electronic states", "method": {"name": "r²SCAN+rVV10, with Löwdin's projections of the states", "program": "our DFT code", "known_error": "In our tests on 61 crystals, our DFT code and VASP agreed within 0.05 eV on a centre and 1 point on a share nine times in ten, but another choice of orbitals often changes a share by 10 to 60% of itself, and typically moves a centre by 0.1 eV, or by 0.3 for an early metal's d and 0.7 for a metal's p."}, "notes": ["Our DFT code projects the states on free atoms' orbitals, made orthogonal by Löwdin's method, and our own script averages over energy, so counts and shares are approximate.", "A shell's centre is the mean energy of the middle 80% of its filled states, over all its element's atoms, and its marks are the means around their 10% and 90% points. Its count includes its share of the bonds, so a formally empty shell has one too.", "What a shell has below the lowest energy that is counted, as in the 2s bands of N, O and F, is left out, so its count can be short.", "Energies are from the valence-band top, and states are counted down to −12 eV, or −17 for Ba 5p and Sn 5s. A shell may have gaps between its marks, so its centre is a mean and needn't be a level. Weight in a distant band can pull a mark far out, and the centre too.", "The shares of the highest filled and the lowest empty state are means over any states that are degenerate with them. Those within 0.3 eV can differ, since a flatter band nearby can outweigh that state.", "The rest of the states lies in shells that aren't named, such as most elements' outer s, or in no orbital, as between the atoms. Most metals' empty p shells aren't projected on, so their neighbours' counts and shares take in part of that weight.", "The empty d shell of Ba is projected on for the shares, and not for the counts.", "The d shell of Ba is wide enough to take in part of the neighbours' states, so its weight in the filled states can be too high.", "These states are calculated without spin–orbit coupling, which would split Ba 5p and Sn 5p."], "caution": "The crystal's structure or ground state is in some doubt; see the notes after the results.", "structure": {"cell": {"a": 10.426, "b": 5.824, "c": 7.889, "beta": 101.26}, "sites": [["Ba", "4i", 0.1813, 0, 0.1084], ["Sn", "4i", 0.1266, 0, 0.6527], ["Sn", "4i", 0.4455, 0, 0.6823], ["O", "4i", 0.3026, 0, 0.8373], ["O", "8j", 0.0616, 0.2419, 0.8102]], "relaxed_in": "r²SCAN+rVV10", "starting_structure": "a calculated one from the Open Quantum Materials Database"}, "values": {"filled_shells": {"Ba 5p": {"electrons_per_atom": 5.9, "centre_eV": -13.57, "lower_mark_eV": -13.8, "upper_mark_eV": -13.1}, "Sn 5s": {"electrons_per_atom": 1.4, "centre_eV": -6.0, "lower_mark_eV": -8.6, "upper_mark_eV": -1.0}, "Sn 5p": {"electrons_per_atom": 1.4, "centre_eV": -4.38, "lower_mark_eV": -6.9, "upper_mark_eV": -1.8}, "O 2p": {"electrons_per_atom": 5.1, "centre_eV": -4.44, "lower_mark_eV": -7.0, "upper_mark_eV": -2.9}}, "shares_within_0.3_eV_of_the_valence_band_top_percent": {"Sn 5s": 50, "O 2p": 34, "Sn 5p": 9, "Ba 5d": 3, "the rest": 4}, "shares_within_0.3_eV_of_the_conduction_band_bottom_percent": {"Sn 5p": 52, "O 2p": 22, "Ba 5d": 12, "Sn 5s": 1, "the rest": 12}, "shares_of_the_highest_filled_state_percent": {"Sn 5s": 55, "O 2p": 34, "Sn 5p": 6, "Ba 5d": 2, "the rest": 4}, "shares_of_the_lowest_empty_state_percent": {"Sn 5p": 51, "O 2p": 22, "Ba 5d": 15, "the rest": 12}}, "ground_state": {"method": "r²SCAN+rVV10", "program": "our DFT code", "energy_above_hull_meV_per_atom": 145, "magnetic_order": "none"}, "notes_on_the_results": {"notes": ["The highest energy at which Ba 5p holds most of the states is −13.25 eV, and the next band begins 4.10 eV above that.", "The remaining notes are on the crystal's structure and ground state.", "The crystal's relaxation began in space group C2 with 12 atoms in the primitive cell, and ended within 0.03 Å of the higher symmetry of space group C2/m.", "Another structure of this formula, one from OQMD in space group C2/c, lies 33 meV per atom below the crystal.", "In r²SCAN+rVV10, a gap as narrow as this crystal's is often half the real one, or less."]}, "run_times": {"this_property": ["Our DFT code, r²SCAN+rVV10 single point with density of states, 2 runs (12 atoms, 144 k-points, 847-point k-mesh for the density of states): 53 to 56 s each on 16 vCPUs (AMD EPYC).", "Of these, the runs added for the analysis of the shells (methods run: r²SCAN+rVV10) used 14 vCPU-minutes.", "Of these, the runs added for the analysis of the band edges (methods run: r²SCAN+rVV10) used 15 vCPU-minutes.", "A calculation may also rest on runs that weren't added for it."]}}